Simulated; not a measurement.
{"formula": "C3H15Cl3MnNO3P", "space_group": "P2_1", "property": "magnetic ground state among collinear orders", "method": {"name": "r²SCAN+rVV10", "program": "dft", "known_error": "On insulators without a U in our tests, it told rightly whether a magnet has a net moment or is an antiferromagnet in 124 of 135, missed measured ordered moments by 0.4 μB on average, and gave an order to 9 of 22 that really have none. Its competing phases and elements may have used any of our builds. Put on one zero, their energies agreed within 0.13 meV per atom in nine of ten, but about one magnetic run in fifty ended in another state."}, "notes": ["The moments are spins alone, and a site's is that within a sphere whose radius is about 0.4 of its atom's shortest bond.", "Without a U, the gap in r²SCAN+rVV10 of a compound with moments on an open d shell can be several times too narrow."], "caution": "Some of these results are doubtful; see the notes after them.", "values": {"magnetic_order": "ferromagnetic", "kind_of_order_is_decided_in_this_method": false, "net_moment_μB_per_formula_unit": 5.0, "magnetisation_T": 0.21, "site_moments_μB": {"Mn": 4.2}, "list_of_orders": [{"order": "spins opposed in all of the Mn–Mn pairs at 5.72 Å, all at 6.24 Å and none at 8.14 Å", "energy_meV_per_magnetic_atom": -0.7}, {"order": "spins opposed in all of the Mn–Mn pairs at 5.72 Å, all at 6.24 Å and all at 8.14 Å", "energy_meV_per_magnetic_atom": -0.7}, {"order": "spins opposed in half of the Mn–Mn pairs at 5.72 Å, all at 6.24 Å and half at 8.14 Å", "energy_meV_per_magnetic_atom": -0.7}, {"order": "spins opposed in none of the Mn–Mn pairs at 5.72 Å, all at 6.24 Å and all at 8.14 Å", "energy_meV_per_magnetic_atom": -0.7}, {"order": "parallel spins", "energy_meV_per_magnetic_atom": 0}]}, "structure": {"cell": {"a": 6.244, "b": 10.525, "c": 8.45, "beta": 98.76}, "sites": [["N", "2a", 0.1025, -0.0058, 0.4035], ["H", "2a", 0.0014, 0.9843, 0.2957], ["H", "2a", 0.024, 0.0483, 0.4793], ["H", "2a", 0.1251, 0.9027, 0.4479], ["H", "2a", 0.1165, 0.2971, 0.4461], ["H", "2a", 0.1903, 0.8929, -0.0057], ["H", "2a", 0.2152, 0.4053, 0.3104], ["H", "2a", 0.2392, 0.4922, 0.0096], ["H", "2a", 0.3601, 0.8335, 0.1255], ["H", "2a", 0.3332, 0.6957, 0.7217], ["H", "2a", 0.3984, 0.3291, 0.4666], ["H", "2a", 0.3942, 0.5508, 0.1527], ["H", "2a", 0.4055, 0.977, 0.3274], ["H", "2a", 0.4042, 0.0739, 0.4995], ["H", "2a", 0.4563, 0.6295, 0.9087], ["H", "2a", 0.4619, 0.7964, 0.8756], ["Mn", "2a", 0.0089, 0.1854, 0.8687], ["C", "2a", 0.2499, 0.3188, 0.3808], ["C", "2a", 0.3151, 0.049, 0.3824], ["C", "2a", 0.4675, 0.7033, 0.8202], ["P", "2a", 0.2814, 0.1883, 0.2519], ["O", "2a", 0.089, 0.1684, 0.1222], ["O", "2a", 0.2043, 0.8471, 0.0962], ["O", "2a", 0.2419, 0.546, 0.1045], ["Cl", "2a", 0.1898, 0.6956, 0.4193], ["Cl", "2a", 0.2537, 0.0158, 0.7949], ["Cl", "2a", 0.2832, 0.3585, 0.8253]], "relaxed_in": "r²SCAN+rVV10", "starting_structure": "a measured one from the Crystallography Open Database"}, "ground_state": {"method": "r²SCAN+rVV10", "program": "dft", "energy_above_hull_meV_per_atom": 58}, "notes_on_the_results": {"notes": ["By their coarse meshes of k-points, the list's energies can be several meV off.", "The lowest orders that were compared lie within 1 meV per magnetic atom of each other, so in this method the crystal would order only below about 10 K, if at all, unless other pairs of spins couple more strongly.", "The magnetic order is undecided, since the lowest states are too close to rank with confidence. One of them has opposed spins and no net moment, and the values are for another.", "No state is clearly lower than this one, of those found from ten collinear starts. The list's distances and energies, per Mn, are from rougher runs with fewer k-points, on the structure relaxed from parallel spins. With the full k-points, and relaxed only where that promised a gain, the best other state lies 0.7 meV per Mn lower. That is so slight that parallel spins are shown by convention. The gap depends on the order: in r²SCAN+rVV10 and on the same k-points, another state, with opposed spins and no net moment, has a gap that is 0.12 eV wider. The list leaves out further states, from −0.6 up."]}}